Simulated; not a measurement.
{"formula": "Ni3Cu4Zn", "space_group": "C2/m", "property": "magnetocrystalline anisotropy and orbital moments", "method": {"name": "r²SCAN with spin–orbit coupling, in the projected form, by second variation, summed by tetrahedra", "program": "dft", "known_error": "On 20 ferromagnetic metals in our tests, given their measured structures and orders, it had the measured easy direction for 16 and the anisotropy constant within a factor of two for 10, but another order can reverse its sign. r²SCAN has no unique form for spins that can tilt. On 60 random magnets with small cells, in the DFT code but with smearing, older PAW data and coarser k-meshes, the spin–orbit part in its multicollinear form, which we trust less, differed from the projected form's by a median of 21%, and had the other sign for 6. In the projected form, second variation came within 10% of self-consistent runs for 56 of the 58 of those that had both."}, "notes": ["The anisotropy is for 0 K, and includes the dipolar energy. We haven't tested the orbital moments against measurements."], "caution": "The crystal's structure or ground state is in some doubt; see the notes after the results.", "structure": {"cell": {"a": 17.038, "b": 2.536, "c": 4.283, "beta": 104.47}, "sites": [["Ni", "2a", 0, 0, 0], ["Ni", "4i", 0.2499, 0, 0.248], ["Cu", "4i", 0.1273, 0, 0.4676], ["Cu", "4i", 0.3739, 0, 0.029], ["Zn", "2d", 0, 0.5, 0.5]], "relaxed_in": "r²SCAN", "starting_structure": "a calculated one from the Alexandria database"}, "values": {"anisotropy_constant_MJ_per_m3": 0.023, "anisotropy_energy_meV_per_magnetic_atom": 0.0064, "easy_axis": "[0.06 0 1]", "hard_axis": "b", "direction_is_clear_of_the_k_point_error": false, "orbital_moments_μB": {"spins along [0.06 0 1]": {"Ni2": 0.034}, "spins along [1 0 0.10]": {"Ni2": 0.043}}}, "ground_state": {"method": "r²SCAN", "program": "dft", "energy_above_hull_meV_per_atom": 46, "magnetic_order": "antiferromagnetic", "kind_of_order_is_decided_in_this_method": false}, "notes_on_the_results": {"notes": ["In the calculated order, spins are parallel out to 7.61 Å, and opposed in all of the Ni2–Ni2 pairs at 8.25 Å and in none at 8.57 Å. An element's sites are numbered as they come in the structure. The real crystal's pattern can be another.", "Spin–orbit coupling is added to the collinear state by second variation. In r²SCAN the spin moments within atomic spheres are Ni2 ±0.41 μB.", "The easiest direction comes out as [0.06 0 1]. Spins along [1 0 0.10] cost 0.0064 meV per magnetic atom more, and along b, the hardest, 0.0104. The barrier between the first two is K = 0.0230 MJ/m³, to within about 0.0149 from the k-points and how they are summed. K is too near its error, so which direction is easier isn't settled.", "In meV per magnetic atom, the energy along [1 0 0.10] less that along [0.06 0 1] is made of +0.0032 from spin–orbit coupling in second variation with smearing, −0.0003 from removing the smearing and +0.0036 from the dipolar fields between the atoms (without a sample's shape). Half the change in each element's spin–orbit energy is Ni +0.0060, Cu −0.0006, Zn −0.0001. That splits what two elements cause together equally between them, and would add up to the first part if second order were exact. Here the shares add up to +0.0052, which is far from it, so they are at best a rough guide to which element causes the anisotropy.", "Orbital moments are means over a site's atoms, projected on orthogonalised (Löwdin) atomic orbitals, in second variation, and positive where parallel to the atom's spin.", "The dipolar part is summed over the spin density of the run without spin–orbit coupling. It leaves out each atom's field on itself, taking an atom to be all the points that lie nearest to it. With touching spheres as the atoms, it would be +0.0035 meV per magnetic atom, in place of +0.0036.", "In its projected form, r²SCAN sees the spin density only along the direction that is being tested, so a tilt of the spins away from that direction has no exchange field.", "The finest k-mesh has 1,920 points. The directions' energies are summed on it by tetrahedra, which have no smearing but converge more slowly with the k-mesh. The density, the spin and orbital moments and the elements' shares have a Gaussian smearing of 0.1 eV. The PAW data and the cutoff, of 528 eV, are the defaults of the DFT code.", "The remaining notes are on the crystal's structure and ground state.", "Another structure of this formula, one from Alexandria in space group C2/m too but with its atoms arranged differently, lies 6 meV per atom below the crystal.", "The magnetic order is undecided, since the lowest states are too close to rank with confidence. DFT often gives a metal weak moments that the real one lacks, so this one's may not be real."]}, "run_times": {"this_property": ["r²SCAN single point (16 atoms, 240 k-points, spin-polarised): 71 s on 8 vCPUs (Intel Xeon).", "NumPy and SciPy, dipolar sum over the spin density: 8 s on 8 vCPUs (Intel Xeon).", "r²SCAN single point with force-theorem magnetic anisotropy, continued from the converged state (16 atoms, 240 k-points, 1,920-point k-mesh for the non-self-consistent bands, spin-polarised): 16 min on 8 vCPUs (Intel Xeon).", "Together these used 2.3 vCPU-hours."]}}